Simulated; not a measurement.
{"formula": "K4SnSe4", "space_group": "Pnma", "property": "electric field gradients and quadrupole couplings", "method": {"name": "r²SCAN+rVV10", "program": "dft", "known_error": "In our tests on 74 crystals, 83 quadrupole couplings of various elements lay typically 10% from the measured ones, and within 25% four times in five, though small ones can be far off."}, "notes": ["The gradients are for atoms at rest. Vzz is the tensor's principal value of largest size. A coupling is the size of eQVzz/h, for the isotope's tabulated quadrupole moment Q (Stone, IAEA, INDC(NDS)-0833, 2021). A site's number counts its element's sites in the structure's order.", "Spin–orbit coupling is left out, which can move the gradients at and beside Sn. In our tests it moved some heavy elements' by next to nothing, and Bi's in Bi₂Se₃ by over half.", "The remaining notes are on the crystal's structure and ground state.", "The gap in r²SCAN+rVV10 is typically 20 to 30% too narrow, by our tests."], "caution": "The crystal's structure or ground state is in some doubt; see the notes after the results.", "structure": {"cell": {"a": 14.338, "b": 10.193, "c": 8.368}, "sites": [["K", "4a", 0, 0, 0], ["K", "4c", 0.0791, 0.25, 0.4903], ["K", "8d", 0.2238, 0.5492, 0.342], ["Sn", "4c", 0.3339, 0.25, 0.2398], ["Se", "4c", 0.17, 0.25, 0.1194], ["Se", "4c", 0.3245, 0.25, 0.5439], ["Se", "8d", 0.0826, 0.5475, 0.6469]], "relaxed_in": "r²SCAN+rVV10", "starting_structure": "a calculated one from the Materials Project"}, "values": {"sites": {"K1": {"Vzz_1e21_V_per_m2": -2.78, "asymmetry": 0.21, "Vzz_axis": "towards a neighbouring Se", "isotope": "39K", "quadrupole_coupling_size_MHz": 4.05, "highest_NQR_line_MHz": 2.04}, "K2": {"Vzz_1e21_V_per_m2": 1.31, "asymmetry": 0.27, "Vzz_axis": "towards a neighbouring Se", "isotope": "39K", "quadrupole_coupling_size_MHz": 1.91, "highest_NQR_line_MHz": 0.968}, "K3": {"Vzz_1e21_V_per_m2": -2.08, "asymmetry": 0.39, "Vzz_axis": "towards a neighbouring Se", "isotope": "39K", "quadrupole_coupling_size_MHz": 3.03, "highest_NQR_line_MHz": 1.55}, "Sn": {"Vzz_1e21_V_per_m2": -5.07, "asymmetry": 0.37}, "Se1": {"Vzz_1e21_V_per_m2": 31.1, "asymmetry": 0.03}, "Se2": {"Vzz_1e21_V_per_m2": 29.5, "asymmetry": 0.02}, "Se3": {"Vzz_1e21_V_per_m2": 34.1, "asymmetry": 0.08}}}, "ground_state": {"method": "r²SCAN+rVV10", "program": "dft", "energy_above_hull_meV_per_atom": 0, "magnetic_order": "none"}, "notes_on_the_results": {"notes": ["The remaining notes are on the crystal's structure and ground state.", "Learned potentials relaxed some other structures of this formula and put them higher, and DFT didn't calculate them, so one may still be lower."]}, "run_times": {"this_property": ["r²SCAN+rVV10 single point with electric field gradients (36 atoms, 36 k-points): 32 s on 16 vCPUs (AMD EPYC)."]}}